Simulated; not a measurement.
{"formula": "CaPd2Sb2", "space_group": "I4/mmm", "property": "plasma frequency and Fermi velocity", "method": {"name": "r²SCAN", "program": "The DFT code and BoltzTraP2 26.3.1", "known_error": "In our tests on 28 metals, its plasma frequencies missed the measured ones by 13% in the median and were mostly too high, most of all in the magnets Fe and FeSn, at 1.7 and 2.6 times the measured."}, "notes": ["BoltzTraP2 interpolated the bands from 180 irreducible k-points. The sums over the Fermi surface are at 300 K, without spin–orbit coupling. The plasma frequency is Drude's, unscreened. All electrons are taken to have one mean free path λ, which isn't calculated. Correlations that make electrons heavier are left out."], "caution": "The crystal's structure or ground state is in some doubt; see the notes after the results.", "values": {"plasma_frequency_eV": 5.15, "rms_fermi_velocity_1e5_m_per_s": 8.15, "resistivity_times_mean_free_path_1e-16_ohm_m2": 15.4, "lowest_plasma_frequency_eV": 4.59, "highest_plasma_frequency_eV": 6.12, "resistivity_times_mean_free_path_along_best_axis_1e-16_ohm_m2": 11.4, "resistivity_times_mean_free_path_along_worst_axis_1e-16_ohm_m2": 18.7}, "structure": {"cell": {"a": 4.552, "c": 11.038}, "sites": [["Ca", "2a", 0, 0, 0], ["Pd", "4d", 0, 0.5, 0.25], ["Sb", "4e", 0, 0, 0.3724]], "relaxed_in": "r²SCAN", "starting_structure": "a calculated one from the Alexandria database"}, "ground_state": {"method": "r²SCAN", "program": "dft", "energy_above_hull_meV_per_atom": 48, "magnetic_order": "none"}, "notes_on_the_results": {"notes": ["The plasma frequency is 4.59 eV in the ab plane and 6.12 along c, with a root mean square of 5.15. On their own k-mesh, these sums have 0.35 states per eV and atom at the Fermi level.", "The resistivity times λ is 18.7 × 10⁻¹⁶ Ω m² in the ab plane and 11.4 along c, with a harmonic mean of 15.4.", "The remaining notes are on the crystal's structure and ground state.", "Another structure of this formula, one built by analogy with a form of SrPd₂Sb₂, in space group P4/nmm, lies 19 meV per atom below the crystal."]}, "run_times": {"this_property": ["r²SCAN single point with band energies, 3 runs (5 atoms, 400 k-points): from 16 s (bands at 66 k-points) to 29 s (bands at 320 k-points) on 4 vCPUs (Intel Xeon), summing to 67 s.", "BoltzTraP2, band interpolation and Boltzmann transport, 2 runs (5 atoms, 3 bands): 9 s (66 irreducible k-points) and 9 s (180 irreducible k-points) on 4 vCPUs (AMD EPYC).", "Together these used 5.7 vCPU-minutes."]}}